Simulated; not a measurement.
{"formula": "Ba2Mg2Sb3", "space_group": "C2/m", "property": "Seebeck coefficient against doping and temperature", "of": {"carriers": "electrons"}, "method": {"name": "Boltzmann equation at a constant relaxation time, on HSE06's bands with spin–orbit coupling, as our own script fitted them to its levels and r²SCAN's", "program": "The DFT code and BoltzTraP2 26.3.1", "known_error": "In our tests on 16 doped crystals with gaps under 1 eV in r²SCAN, it missed 66 measured coefficients by 20 μV/K in the median, and nine in ten by under 70. Our checks add no k-points between the lines that a note describes, so a value can occasionally be off by several times what they show, above all where many bands cross near an edge, as in a supercell."}, "notes": ["The undoped values hang on the gap, and the coefficient above all on the assumption that electrons and holes have the same relaxation time. At 300 K they hold only for a perfect crystal, since a real one's defects can outnumber so few carriers.", "Each mass is that of one parabolic band with as many electrons and the same conductivity or Seebeck coefficient. Those are of the electrons alone, and count the undoped crystal's own among them.", "The values without an axis are for grains of all orientations side by side. In so low a symmetry the axes are the conductivity's principal ones, which are found anew at each doping and temperature.", "While one sign of carrier conducts, the coefficient depends on how the relaxation time changes with energy, and not on its length. The second set of values has scattering in proportion to the density of states, which in doped crystals missed measurements by more, nearly always falling short, and sometimes had the wrong sign.", "The highest power factor is sought among the dopings of 10¹⁷ to 10²¹ per cm³ that give the coefficient the carriers' own sign, and leave the Fermi level within 0.5 eV of the gap.", "Doping only moves the Fermi level in the static crystal's bands, which is crude at 10²¹ per cm³. Phonon drag and polarons are left out, and whether the crystal can be so doped or so heated isn't calculated."], "caution": "The crystal's structure or ground state is in some doubt; see the notes after the results.", "structure": {"cell": {"a": 18.174, "b": 4.817, "c": 13.476, "beta": 126.14}, "sites": [["Ba", "4i", 0.1088, 0, 0.4554], ["Ba", "4i", 0.2327, 0, 0.8346], ["Mg", "4i", 0.0855, 0, 0.1526], ["Mg", "4i", 0.4636, 0, 0.1847], ["Sb", "4i", 0.111, 0, 0.9598], ["Sb", "4i", 0.3466, 0, 0.6992], ["Sb", "4i", 0.4252, 0, 0.3727]], "relaxed_in": "r²SCAN+rVV10", "starting_structure": "a calculated one from the Alexandria database"}, "values": {"net_doping_per_cm3": [1e+18, 1e+19, 1e+20, 1e+21], "seebeck_coefficient_microvolt_per_K": {"300 K": [-498, -301, -116, -8], "600 K": [-543, -367, -172, -31], "900 K": [-83, -364, -211, -58]}, "seebeck_coefficient_with_scattering_by_density_of_states_microvolt_per_K": {"300 K": [-466, -269, -87, 21], "600 K": [-505, -332, -137, 17], "900 K": [-15, -319, -172, -9]}, "seebeck_coefficient_by_axis_microvolt_per_K": {"best conducting": {"300 K": [-500, -303, -120, 3], "600 K": [-546, -375, -181, -15], "900 K": [-47, -363, -216, -40]}, "second": {"300 K": [-492, -295, -108, -35], "600 K": [-538, -354, -158, -66], "900 K": [-158, -366, -201, -92]}, "third": {"300 K": [-532, -333, -131, -45], "600 K": [-539, -376, -174, -50], "900 K": [-95, -360, -221, -57]}}, "conductivity_over_relaxation_time_1e18_per_ohm_m_s": {"300 K": [0.055, 0.55, 5.2, 18], "600 K": [0.048, 0.46, 4.3, 18], "900 K": [0.15, 0.4, 3.4, 18]}, "conductivity_over_relaxation_time_by_axis_1e18_per_ohm_m_s": {"best conducting": {"300 K": [0.093, 0.93, 8.9, 39], "600 K": [0.085, 0.82, 7.7, 37], "900 K": [0.3, 0.73, 6.4, 33]}, "second": {"300 K": [0.065, 0.64, 5.9, 13], "600 K": [0.052, 0.5, 4.5, 16], "900 K": [0.14, 0.4, 3.4, 17]}, "third": {"300 K": [0.0064, 0.065, 0.74, 2.2], "600 K": [0.0066, 0.064, 0.61, 2.5], "900 K": [0.024, 0.058, 0.5, 2.6]}}, "undoped_seebeck_coefficient_microvolt_per_K": {"300 K": -4, "600 K": 19, "900 K": 36}, "undoped_seebeck_coefficient_with_scattering_by_density_of_states_microvolt_per_K": {"300 K": -7, "600 K": 76, "900 K": 95}, "undoped_seebeck_coefficient_by_axis_microvolt_per_K": {"best conducting": {"300 K": 121, "600 K": 77, "900 K": 73}, "second": {"300 K": -255, "600 K": -90, "900 K": -39}, "third": {"300 K": 14, "600 K": -59, "900 K": -23}}, "undoped_conductivity_over_relaxation_time_1e18_per_ohm_m_s": {"300 K": 7e-06, "600 K": 0.011, "900 K": 0.15}, "undoped_conductivity_over_relaxation_time_by_axis_1e18_per_ohm_m_s": {"best conducting": {"300 K": 1.3e-05, "600 K": 0.022, "900 K": 0.3}, "second": {"300 K": 6.7e-06, "600 K": 0.01, "900 K": 0.13}, "third": {"300 K": 1.2e-06, "600 K": 0.0018, "900 K": 0.023}}, "undoped_carriers_of_each_sign_per_cm3": {"300 K": 64000000000000.0, "600 K": 1.2e+17, "900 K": 1.9e+18}, "fermi_level_above_the_conduction_band_bottom_eV": {"300 K": [-0.09, -0.03, 0.06, 0.31], "600 K": [-0.23, -0.11, 0.03, 0.29], "900 K": [-0.33, -0.21, -0.02, 0.27]}, "conductivity_mass_in_electron_masses": {"300 K": [0.51, 0.52, 0.55, 1.6], "600 K": [0.61, 0.61, 0.66, 1.5], "900 K": [0.76, 0.76, 0.82, 1.6]}, "seebeck_mass_in_electron_masses": {"300 K": [1.0, 1.0, 0.93, null], "600 K": [0.87, 0.87, 0.81, 0.52], "900 K": [0.8, 0.79, 0.76, 0.65]}, "highest_power_factor_over_relaxation_time_1e10_W_per_m_K2_s": {"300 K": 7.6, "600 K": 13, "900 K": 16}, "doping_at_that_power_factor_per_cm3": {"300 K": 6e+19, "600 K": 9e+19, "900 K": 1e+20}, "seebeck_coefficient_at_that_power_factor_microvolt_per_K": {"300 K": -159, "600 K": -179, "900 K": -183}, "gap_of_these_bands_eV": 0.68}, "ground_state": {"method": "r²SCAN+rVV10", "program": "dft", "energy_above_hull_meV_per_atom": 0, "magnetic_order": "none"}, "notes_on_the_results": {"notes": ["The bands are r²SCAN's, corrected by a fit to HSE06's own levels at 36 k-points. Near the edges the fit misses a point that is left out of it by about 6 meV, on average.", "The bands have a gap of 0.68 eV, against a gap of 0.47 eV in r²SCAN with spin–orbit coupling. HSE06 was made self-consistent on a thin k-mesh, which can widen a narrow gap by about 0.05 eV.", "Within 0.3 eV of their bottom, the conduction bands have minima at the zone-boundary point k = (1, 0, −0.5) (one valley). Here k is in the reciprocal axes of the conventional cell. Valleys with a barrier of under 15 meV between them count as one. Where two bands cross, the interpolation can make the crossing look like a valley.", "The sums count the calculated bands' states within 1.2 eV of the band edges, with BoltzTraP2's limit on the Fermi function's argument (fd._FD_XMAX) set to 60. For the second set, our script finds the mean squared velocity at each energy in bins of 0.005 meV, on up to eight randomly shifted k-meshes.", "BoltzTraP2 interpolated the bands from 736 k-points that symmetry leaves distinct, and misses further points near the edges by about 1 meV. The crystal's lattice planes lie up to 10.9 Å apart, so each k-point near a band edge was put on a line of 16 across the zone, at right angles to those planes. As a check, the sums were repeated with lines of half as many, and with a Fourier series that is smoother from one line to the next, each time with other random shifts. That changes the given tables of Seebeck coefficients and conductivities by 5% or less, with a coefficient's size taken as at least 86 μV/K and at most 500. A Seebeck mass is also null where the coefficient is under 10 μV/K in size.", "The undoped crystal's own electrons and holes change the coefficient by 10 μV/K or more up to 10¹⁸ per cm³ at 600 K and up to 10¹⁹ at 900 K, and the second set's often at heavier doping and lower temperature too. Those values hang on the gap, and on giving electrons and holes the same relaxation time.", "The remaining notes are on the crystal's structure and ground state.", "In r²SCAN+rVV10, a gap as narrow as this crystal's is often half the real one, or less."]}, "run_times": {"this_property": ["r²SCAN single point, 2 runs (14 atoms): 13 s (24 k-points) and 26 s (80 k-points) on 4 vCPUs (AMD EPYC).", "r²SCAN single point with band energies, 3 runs (14 atoms, 60 k-points): from 7 s (bands at 22 k-points) to 22 s (bands at 89 k-points) on 16 vCPUs (AMD EPYC), summing to 37 s.", "r²SCAN+SOC single point with band energies, 6 runs (14 atoms, 40 k-points): from 16 s (bands at 7 k-points) to 1.8 min (bands at 52 k-points) on 16 vCPUs, summing to 4.9 min.", "Gaussian-process model of a hybrid's correction to the bands, 3 runs: 2 s each on 4 vCPUs (AMD EPYC), summing to 6 s.", "HSE06+SOC single point with band energies, 3 runs (14 atoms, 10 k-points, light settings): from 2.8 min (bands at 9 k-points) to 3.8 min (bands at 12 k-points) on 32 vCPUs (Intel Xeon), summing to 10 min.", "r²SCAN+SOC single point with band energies, 7 runs (14 atoms, 40 k-points): from 93 s (bands at 81 k-points) to 4.6 min (bands at 80 k-points) on 16 vCPUs (Intel Xeon), summing to 19 min.", "BoltzTraP2, band interpolation and Boltzmann transport, 3 runs (14 atoms, 10 bands): from 8 s (374 irreducible k-points) to 14 s (736 irreducible k-points) on 4 vCPUs (Intel Xeon), summing to 31 s.", "BoltzTraP2, band interpolation and search for valleys (14 atoms, 10 bands, 180 irreducible k-points): 3 s on 4 vCPUs (Intel Xeon).", "Together these used 12 vCPU-hours."]}}